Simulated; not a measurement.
{"formula": "Ba2Sr3Ga5Sn", "space_group": "P-6m2", "property": "electric field gradients and quadrupole couplings", "method": {"name": "r²SCAN", "program": "dft", "known_error": "In our tests on 74 crystals, 83 quadrupole couplings of various elements lay typically 10% from the measured ones, and within 25% four times in five, though small ones can be far off."}, "notes": ["The gradients are for atoms at rest. Vzz is the tensor's principal value of largest size. A coupling is the size of eQVzz/h, for the isotope's tabulated quadrupole moment Q (Stone, IAEA, INDC(NDS)-0833, 2021). A site's number counts its element's sites in the structure's order.", "Spin–orbit coupling is left out, which can move the gradients at and beside Sn. In our tests it moved some heavy elements' by next to nothing, and Bi's in Bi₂Se₃ by over half."], "values": {"sites": {"Ba": {"Vzz_1e21_V_per_m2": -3.93, "asymmetry": 0.0, "isotope": "137Ba", "quadrupole_coupling_size_MHz": 22.4, "highest_NQR_line_MHz": 11.2}, "Sr1": {"Vzz_1e21_V_per_m2": -1.32, "asymmetry": 0.0, "isotope": "87Sr", "quadrupole_coupling_size_MHz": 9.77, "highest_NQR_line_MHz": 1.63}, "Sr2": {"Vzz_1e21_V_per_m2": 1.37, "asymmetry": 0.0, "isotope": "87Sr", "quadrupole_coupling_size_MHz": 10.1, "highest_NQR_line_MHz": 1.69}, "Ga1": {"Vzz_1e21_V_per_m2": -2.33, "asymmetry": 0.0, "Vzz_axis": "along c", "isotope": "69Ga", "quadrupole_coupling_size_MHz": 9.64, "highest_NQR_line_MHz": 4.82}, "Ga2": {"Vzz_1e21_V_per_m2": -4.78, "asymmetry": 0.43, "Vzz_axis": "along c", "isotope": "69Ga", "quadrupole_coupling_size_MHz": 19.8, "highest_NQR_line_MHz": 10.2}, "Sn": {"Vzz_1e21_V_per_m2": 4.09, "asymmetry": 0.0}}}, "structure": {"cell": {"a": 5.852, "c": 10.718}, "sites": [["Ba", "2g", 0, 0, 0.2011], ["Sr", "1c", "1/3", "2/3", 0], ["Sr", "2i", "2/3", "1/3", 0.3316], ["Ga", "2h", "1/3", "2/3", 0.3195], ["Ga", "3k", 0.1551, 0.8449, 0.5], ["Sn", "1e", "2/3", "1/3", 0]], "relaxed_in": "r²SCAN", "starting_structure": "a calculated one from the Open Quantum Materials Database"}, "ground_state": {"method": "r²SCAN", "program": "dft", "energy_above_hull_meV_per_atom": 36, "magnetic_order": "none"}, "notes_on_the_results": {"notes": ["By Löwdin's projections, Ga1's p orbital along the axis of Vzz holds 0.80 electrons, and the two across it 0.73 each on average; Ga2's p orbital along the axis of Vzz holds 0.77 electrons, and the two across it 0.68 each on average. These counts move charge from anions to cations, so they compare only between sites with like neighbours, and to about 0.03 electron. In our tests an imbalance of under 0.2 electron followed the gradient poorly.", "At Ba, Sr1, Sr2 and Sn, a coarser mesh of k-points may change the gradient by up to a quarter, or by 0.04 × 10²¹ V/m² where it is small."]}, "run_times": {"this_property": ["r²SCAN single point with electric field gradients (11 atoms, 726 k-points): 14 s on 16 vCPUs (AMD EPYC).", "r²SCAN single point with electric field gradients (11 atoms, 405 k-points): 27 s on 4 vCPUs (AMD EPYC).", "r²SCAN single point (11 atoms, 405 k-points): 47 s on 4 vCPUs (AMD EPYC).", "Together these used 8.7 vCPU-minutes."]}}